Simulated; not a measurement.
{"formula": "TlZn4Sb3O12", "space_group": "R3", "property": "orbital make-up of the electronic states", "method": {"name": "r²SCAN, with Löwdin's projections of the states", "program": "our DFT code", "known_error": "In our tests on 61 crystals, our DFT code and VASP agreed within 0.05 eV on a centre and 1 point on a share nine times in ten, but another choice of orbitals often changes a share by 10 to 60% of itself, and typically moves a centre by 0.1 eV, or by 0.3 for an early metal's d and 0.7 for a metal's p."}, "notes": ["Our DFT code projects the states on free atoms' orbitals, made orthogonal by Löwdin's method, and our own script averages over energy, so counts and shares are approximate.", "A shell's centre is the mean energy of the middle 80% of its filled states, over all its element's atoms, and its marks are the means around their 10% and 90% points. Its count includes its share of the bonds, so a formally empty shell has one too.", "What a shell has below the lowest energy that is counted, as in the 2s bands of N, O and F, is left out, so its count can be short.", "In our tests against measurement (in arXiv:1505.05245 and arXiv:2007.11150), r²SCAN put the d states of Zn and Cd 1.6 to 3.2 eV too high.", "Energies are from the valence-band top, and states are counted down to −12 eV, or −17 for Tl 6s, Zn 3d and Sb 5s. A shell may have gaps between its marks, so its centre is a mean and needn't be a level. Weight in a distant band can pull a mark far out, and the centre too.", "The shares of the highest filled and the lowest empty state are means over any states that are degenerate with them. Those within 0.3 eV can differ, since a flatter band nearby can outweigh that state.", "These states are calculated without spin–orbit coupling, which would split Sb 5p and Tl 6p.", "The remaining notes are on the crystal's structure and ground state.", "The gap of an oxide of Zn, Cd, In or tetravalent Sn in r²SCAN is often half the real one."], "caution": "Some of these results are doubtful; see the notes after them.", "values": {"filled_shells": {"Tl 6s": {"electrons_per_atom": 1.9, "centre_eV": -2.6, "lower_mark_eV": -5.6, "upper_mark_eV": -0.1}, "Tl 6p": {"electrons_per_atom": 0.6, "centre_eV": -3.21, "lower_mark_eV": -5.5, "upper_mark_eV": -1.3}, "Zn 3d": {"electrons_per_atom": 9.9, "centre_eV": -4.58, "lower_mark_eV": -5.8, "upper_mark_eV": -2.4}, "Sb 5s": {"electrons_per_atom": 0.7, "centre_eV": -8.65, "lower_mark_eV": -9.5, "upper_mark_eV": -5.9}, "Sb 5p": {"electrons_per_atom": 1.1, "centre_eV": -5.21, "lower_mark_eV": -6.5, "upper_mark_eV": -2.8}, "O 2p": {"electrons_per_atom": 5.1, "centre_eV": -3.08, "lower_mark_eV": -6.5, "upper_mark_eV": -1.0}}, "shares_within_0.3_eV_of_the_valence_band_top_percent": {"O 2p": 63, "Tl 6s": 31, "Zn 3d": 3, "the rest": 2}, "shares_within_0.3_eV_of_the_conduction_band_bottom_percent": {"Sb 5s": 25, "O 2p": 22, "Tl 6s": 7, "Tl 6p": 3, "Sb 5p": 1, "the rest": 41}, "shares_of_the_highest_filled_state_percent": {"O 2p": 63, "Tl 6s": 33, "Zn 3d": 3, "the rest": 1}, "shares_of_the_lowest_empty_state_percent": {"Sb 5s": 25, "O 2p": 20, "Tl 6s": 10, "the rest": 44}}, "structure": {"cell": {"a": 10.926, "c": 7.347}, "sites": [["Tl", "3a", 0, 0, -0.0004], ["Zn", "3a", 0, 0, 0.4755], ["Zn", "9b", 0.117, 0.3651, 0.8755], ["Sb", "9b", 0.016, 0.5719, 0.122], ["O", "9b", 0.0155, 0.608, 0.6243], ["O", "9b", 0.0547, 0.1819, 0.3249], ["O", "9b", 0.1246, 0.3882, 0.6092], ["O", "9b", 0.1784, 0.6937, 0.2904]], "relaxed_in": "r²SCAN", "starting_structure": "a guess, made by putting other elements into another crystal's structure, and relaxing or resizing it with learned potentials"}, "ground_state": {"method": "r²SCAN", "program": "our DFT code", "energy_above_hull_meV_per_atom": 0, "magnetic_order": "none"}, "notes_on_the_results": {"notes": ["The rest of the states lies in shells that aren't named, such as most elements' outer s, or in no orbital, as between the atoms. At the conduction-band bottom it is so large that the named shells are a poor description. Most metals' empty p shells aren't projected on, so their neighbours' counts and shares take in part of that weight."]}, "run_times": {"this_property": ["Our DFT code, r²SCAN single point with density of states (20 atoms, 5×5×5 k-mesh, 10×10×10 k-mesh for the density of states): 62 s on 16 vCPUs (Intel Xeon)."]}}